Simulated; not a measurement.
{"material": "amorphous SiO₂/largely crystalline HfO₂ with an oxide layer of 50% La and 50% Th", "family": "dipole layers between amorphous silica and largely crystalline hafnia", "design": {"dopant": "Th", "codopant": "La", "share": 50}, "added_cations_1e14_per_cm2": {"La": 3.63, "Th": 3.63}, "method": "Learned potentials made this structure. NEP89 quenched the two films, and PET-MAD relaxed them, and then, with every mass set to 25 u, melted the middle of the stack at 5000 K, held it at 3200 K for 4.5 ps, cooled it to 1400 K in 9 ps and then to 100 K, and relaxed it. r²SCAN at 500 eV (PAW, Γ point, dipole correction) then relaxed it for up to 12 steps, towards 0.12 eV/Å. Atoms tagged 0 stayed where the potentials put them, and those tagged 2 moved as one body. The undoped stacks' and crystalline oxides' values were calculated beforehand in the DFT code, with the same PAW files. A threshold shift is the vacuum step of a blank, which is the same stack with a layer of HfO₂, less this stack's.", "check_against_measurements": "This method missed its check: for six elements, differences between mean shifts were 0.32 V off, where 0.25 was allowed and predicting no change gives 0.44. That supports a large change's direction, and not its size. The other quantities are unchecked. No measured shift was compared for Th.", "limits": "There is no silicon channel, gate metal or fixed charge, and the layer was put at the interface by hand. The potentials have no explicit long-range electrostatics. PET-MAD's energies favour large dipoles more than r²SCAN's do, so it probably exaggerates differences between layers. The slab's free faces can set its gap. The melt's height is fixed by an assumed volume for each oxide, which the added thickness mostly repeats.", "note": "This is one small glass. Its step scatters from glass to glass by 0.6 to 1.2 V, depending on the layer, so only the mean of many is a prediction. A state's shares are as the DFT code divides it among the atoms, and another division would give other shares.", "zero_of_the_shifts": "The blank only adds HfO₂ to HfO₂, which should shift nothing, yet its vacuum step lies 0.26 ± 0.05 V from that of the stack with no layer, for an unknown cause. So the zero of these shifts is unsure by about that much, and those from the blank were mostly more negative than the measured ones.", "threshold_shift_of_all_cells_V": {"mean": -0.472, "standard_error": 0.069, "cells": 128, "mean_from_the_stack_with_no_layer": -0.207}, "r2SCAN": {"vacuum_step_hafnia_less_silica_eV": -0.85, "slab_gap_eV": 4.42, "highest_filled_state_shares": {"O": 0.95, "Si": 0.0, "Hf": 0.05, "La": 0.0, "Th": 0.0}, "lowest_empty_state_shares": {"O": 0.46, "Si": 0.05, "Hf": 0.13, "La": 0.18, "Th": 0.19}, "threshold_shift_V": 0.102, "largest_force_left_eV_per_angstrom": 0.09, "dopants": {"La": {"effective_coordination_number": 4.52, "oxygen_bond_angstrom": 2.399, "share_of_its_oxygens_on_Si": 0.56, "share_of_its_oxygens_on_Hf": 0.39}, "Th": {"effective_coordination_number": 6.08, "oxygen_bond_angstrom": 2.367, "share_of_its_oxygens_on_Si": 0.5, "share_of_its_oxygens_on_Hf": 0.58}}, "Si_O_Si_bridges": 40, "oxygens_on_one_Si": 16, "O_O_bonds": 0}, "structure_from_the_learned_potentials": {"cell_angstrom": [10.5, 10.5, 30.0], "elements": "O Si Si O Si Si O O O O O O O O Si Si O Si O O Si O Si O O O O O O O O O Si Si Si Si O Si O O O O O O O O O Si Si Si O O Si O Si Si Si O O Si O Si O O O O O O O O Si O O O O Hf O Hf Hf O O Hf O O Hf O O O O O O O O O Hf O O O O Hf Hf O Hf Hf Hf O O Hf O Hf O O Hf Hf Hf O Hf O Hf Hf O Hf O O O O O O O O O O O O Hf O O Hf O O Hf Hf O O La La O O Th O O O O O O Th O O O La La O Th O O Th", "tags": "0011110101001001111010101000011110000011100111111000010001011110000010012121122121112112222211121212122112222122222112121111111221211112222112121111111111111111111111", "positions_angstrom": [[3.792, 8.636, 7.872], [7.759, 6.128, 6.139], [9.38, 0.695, 9.205], [5.47, 0.69, 15.445], [10.074, 8.996, 8.707], [3.17, 1.148, 12.268], [2.529, 9.743, 5.943], [4.22, 5.42, 10.136], [0.84, 8.974, 7.746], [9.545, 7.524, 9.139], [9.82, 1.981, 8.275], [0.315, 0.647, 6.255], [10.458, 10.075, 9.9], [5.934, 2.507, 5.849], [5.158, 8.145, 8.614], [5.723, 1.997, 16.378], [6.469, 3.82, 12.735], [3.101, 1.469, 9.279], [7.091, 1.747, 17.306], [5.305, 6.587, 8.231], [10.141, 9.714, 14.306], [7.894, 6.068, 7.75], [4.838, 6.643, 11.129], [7.062, 10.428, 5.803], [6.126, 2.596, 10.372], [6.581, 5.103, 5.691], [7.075, 1.338, 8.001], [5.059, 8.904, 5.566], [7.426, 7.683, 5.73], [5.063, 8.019, 10.235], [3.144, 0.198, 13.568], [4.398, 2.231, 12.386], [5.945, 2.483, 12.007], [0.003, 4.905, 6.278], [1.467, 10.311, 7.028], [2.9, 5.617, 6.072], [6.392, 8.9, 7.871], [5.436, 4.038, 6.156], [3.832, 6.852, 12.338], [7.138, 7.862, 16.573], [6.295, 0.028, 10.174], [0.161, 3.307, 6.125], [8.515, 2.015, 5.952], [6.375, 6.252, 11.71], [10.347, 0.289, 13.054], [8.538, 1.114, 10.501], [2.539, 2.932, 9.649], [7.446, 0.179, 11.327], [6.051, 1.371, 9.276], [7.073, 1.446, 6.383], [10.377, 5.223, 7.877], [4.625, 1.343, 8.58], [3.629, 8.592, 6.236], [9.132, 5.295, 10.204], [6.535, 8.962, 6.232], [9.963, 1.967, 6.655], [4.356, 5.309, 8.496], [9.937, 3.012, 12.403], [9.2, 5.596, 5.557], [0.328, 1.825, 13.066], [3.199, 0.601, 10.706], [6.848, 5.362, 13.042], [8.892, 9.989, 8.159], [1.372, 5.433, 5.604], [4.016, 4.548, 5.485], [2.956, 5.472, 7.698], [5.168, 4.098, 7.772], [2.117, 0.875, 8.102], [9.321, 2.122, 18.626], [3.246, 7.139, 5.665], [9.157, 5.873, 8.73], [6.83, 1.168, 12.478], [4.261, 7.436, 24.515], [7.938, 6.38, 20.095], [0.764, 10.25, 24.47], [6.11, 10.205, 20.424], [4.192, 9.376, 20.752], [0.763, 3.631, 22.98], [4.264, 8.882, 22.993], [8.849, 3.659, 15.733], [6.015, 5.046, 22.498], [2.487, 5.365, 20.411], [2.757, 1.705, 19.806], [0.766, 6.372, 20.2], [4.262, 3.63, 22.982], [2.72, 9.791, 18.39], [7.82, 3.878, 20.74], [6.015, 10.296, 22.508], [0.762, 4.996, 24.455], [7.761, 10.25, 24.469], [7.765, 4.997, 24.455], [2.513, 5.044, 22.499], [9.321, 6.828, 17.75], [4.311, 3.976, 20.831], [2.292, 10.301, 20.316], [7.76, 2.192, 24.511], [1.099, 1.733, 17.284], [7.76, 7.437, 24.513], [0.347, 2.352, 14.624], [6.012, 6.292, 24.085], [7.797, 7.948, 18.53], [4.261, 2.19, 24.513], [0.763, 8.884, 22.995], [10.053, 4.298, 14.217], [7.443, 2.419, 19.323], [2.514, 2.516, 22.698], [9.513, 7.769, 22.703], [7.763, 8.883, 22.994], [9.512, 10.296, 22.513], [6.042, 5.409, 20.212], [6.012, 7.769, 22.702], [2.512, 10.297, 22.51], [9.512, 6.291, 24.085], [9.511, 1.049, 24.094], [2.512, 6.292, 24.085], [0.739, 9.087, 20.868], [9.632, 5.275, 20.389], [0.763, 2.192, 24.51], [9.491, 10.172, 20.351], [6.012, 1.045, 24.092], [2.497, 4.108, 18.806], [0.877, 2.624, 19.108], [4.281, 1.946, 17.235], [6.078, 9.215, 18.704], [4.172, 6.466, 20.25], [0.754, 3.835, 20.889], [9.038, 9.557, 18.528], [9.512, 2.517, 22.699], [4.267, 10.248, 24.467], [1.228, 4.85, 13.119], [4.264, 4.996, 24.455], [10.262, 4.428, 18.58], [2.278, 6.78, 17.882], [5.573, 1.512, 19.732], [0.52, 5.949, 17.485], [9.514, 5.044, 22.497], [6.011, 2.517, 22.699], [7.761, 3.631, 22.98], [2.513, 7.77, 22.703], [0.86, 9.943, 15.374], [4.172, 2.857, 19.088], [2.513, 1.047, 24.093], [7.744, 8.943, 20.84], [0.763, 7.436, 24.514], [1.05, 4.194, 10.89], [6.375, 9.087, 15.012], [1.759, 2.03, 12.303], [0.472, 5.599, 15.528], [2.938, 0.223, 16.019], [10.181, 8.225, 13.645], [4.11, 8.847, 16.078], [7.943, 9.263, 11.877], [0.723, 6.822, 11.52], [0.504, 0.992, 20.237], [6.039, 6.501, 18.452], [9.475, 1.496, 16.48], [6.321, 6.072, 14.374], [5.835, 3.467, 15.772], [7.859, 0.946, 20.573], [1.911, 6.943, 13.535], [7.021, 5.238, 16.455], [6.037, 3.949, 18.773], [9.202, 7.313, 11.696], [8.765, 10.164, 15.075], [8.536, 5.485, 13.147], [4.124, 7.972, 18.309]]}, "structure_after_r2SCAN": {"cell_angstrom": [10.5, 10.5, 30.0], "elements": "O Si Si O Si Si O O O O O O O O Si Si O Si O O Si O Si O O O O O O O O O Si Si Si Si O Si O O O O O O O O O Si Si Si O O Si O Si Si Si O O Si O Si O O O O O O O O Si O O O O Hf O Hf Hf O O Hf O O Hf O O O O O O O O O Hf O O O O Hf Hf O Hf Hf Hf O O Hf O Hf O O Hf Hf Hf O Hf O Hf Hf O Hf O O O O O O O O O O O O Hf O O Hf O O Hf Hf O O La La O O Th O O O O O O Th O O O La La O Th O O Th", "tags": "0011110101001001111010101000011110000011100111111000010001011110000010012121122121112112222211121212122112222122222112121111111221211112222112121111111111111111111111", "positions_angstrom": [[3.792, 8.636, 7.872], [7.759, 6.128, 6.139], [9.35, 0.686, 9.184], [5.439, 0.748, 15.08], [10.062, 8.999, 8.678], [3.123, 1.211, 12.127], [2.529, 9.743, 5.943], [4.184, 5.444, 10.128], [0.84, 8.974, 7.746], [9.547, 7.524, 9.088], [9.82, 1.981, 8.275], [0.315, 0.647, 6.255], [10.417, 10.058, 9.888], [5.934, 2.507, 5.849], [5.158, 8.145, 8.614], [5.664, 2.098, 15.938], [6.434, 3.883, 12.605], [3.11, 1.513, 9.226], [6.995, 1.859, 16.932], [5.305, 6.587, 8.231], [10.043, 9.792, 14.018], [7.894, 6.068, 7.75], [4.829, 6.671, 11.092], [7.062, 10.428, 5.803], [6.133, 2.627, 10.312], [6.581, 5.103, 5.691], [7.075, 1.338, 8.001], [5.059, 8.904, 5.566], [7.426, 7.683, 5.73], [5.018, 8.059, 10.221], [3.01, 0.243, 13.394], [4.365, 2.268, 12.29], [5.92, 2.524, 11.938], [0.003, 4.905, 6.278], [1.467, 10.311, 7.028], [2.9, 5.617, 6.072], [6.392, 8.9, 7.871], [5.436, 4.038, 6.156], [3.874, 6.881, 12.336], [7.216, 7.966, 16.199], [6.264, 0.038, 10.164], [0.161, 3.307, 6.125], [8.515, 2.015, 5.952], [6.399, 6.284, 11.537], [10.314, 0.334, 12.755], [8.508, 1.096, 10.472], [2.615, 3.002, 9.544], [7.407, 0.194, 11.321], [6.046, 1.38, 9.263], [7.073, 1.446, 6.383], [10.377, 5.223, 7.877], [4.625, 1.343, 8.58], [3.629, 8.592, 6.236], [9.11, 5.301, 10.191], [6.535, 8.962, 6.232], [9.963, 1.967, 6.655], [4.356, 5.309, 8.496], [9.917, 3.084, 12.184], [9.2, 5.596, 5.557], [0.289, 1.874, 12.827], [3.174, 0.608, 10.611], [6.844, 5.41, 12.878], [8.886, 9.988, 8.114], [1.372, 5.433, 5.604], [4.016, 4.548, 5.485], [2.956, 5.472, 7.698], [5.168, 4.098, 7.772], [2.117, 0.875, 8.102], [9.206, 1.97, 18.46], [3.246, 7.139, 5.665], [9.157, 5.873, 8.73], [6.811, 1.225, 12.439], [4.096, 7.588, 23.995], [7.688, 6.571, 19.82], [0.599, 10.402, 23.95], [5.927, 10.37, 19.924], [4.043, 9.498, 20.264], [0.598, 3.782, 22.46], [4.099, 9.034, 22.473], [8.818, 3.64, 15.496], [5.85, 5.197, 21.979], [2.348, 5.502, 19.91], [2.648, 1.808, 19.278], [0.626, 6.464, 19.609], [4.097, 3.782, 22.462], [2.585, 9.883, 17.92], [7.675, 4.041, 20.251], [5.85, 10.447, 21.989], [0.597, 5.148, 23.935], [7.596, 10.402, 23.95], [7.6, 5.149, 23.935], [2.348, 5.196, 21.979], [9.233, 6.844, 17.717], [4.12, 4.113, 20.316], [2.135, 10.418, 19.851], [7.595, 2.344, 23.991], [0.951, 1.76, 16.988], [7.595, 7.589, 23.994], [0.319, 2.342, 14.39], [5.847, 6.444, 23.565], [7.694, 8.136, 18.18], [4.096, 2.342, 23.993], [0.598, 9.036, 22.476], [10.026, 4.289, 14.053], [7.269, 2.557, 18.907], [2.349, 2.667, 22.178], [9.348, 7.921, 22.184], [7.598, 9.035, 22.474], [9.347, 10.448, 21.994], [5.872, 5.56, 19.771], [5.847, 7.921, 22.182], [2.347, 10.448, 21.991], [9.347, 6.443, 23.565], [9.346, 1.2, 23.574], [2.347, 6.444, 23.565], [0.532, 9.263, 20.318], [9.399, 5.475, 19.867], [0.598, 2.344, 23.99], [9.324, 10.556, 19.822], [5.847, 1.197, 23.572], [2.268, 4.233, 18.293], [0.723, 2.729, 18.766], [4.183, 2.121, 16.738], [5.948, 9.388, 18.202], [4.041, 6.611, 19.805], [0.621, 4.034, 20.415], [8.924, 9.799, 17.996], [9.347, 2.669, 22.18], [4.102, 10.4, 23.947], [1.309, 4.808, 13.062], [4.099, 5.148, 23.936], [9.981, 4.411, 18.163], [2.247, 6.797, 17.494], [5.398, 1.678, 19.239], [0.447, 5.992, 17.267], [9.348, 5.196, 21.978], [5.846, 2.668, 22.179], [7.596, 3.783, 22.461], [2.348, 7.922, 22.183], [0.645, 10.083, 15.18], [4.002, 3.011, 18.57], [2.348, 1.199, 23.573], [7.627, 9.153, 20.281], [0.598, 7.588, 23.994], [1.131, 4.308, 10.808], [6.279, 9.116, 14.627], [1.731, 2.109, 12.097], [0.31, 5.736, 15.301], [2.789, 0.327, 15.738], [10.178, 8.28, 13.453], [3.96, 8.888, 15.692], [7.835, 9.265, 11.902], [0.714, 6.773, 11.435], [0.475, 1.204, 20.056], [5.951, 6.662, 18.019], [9.362, 1.379, 16.22], [6.292, 6.194, 14.154], [5.828, 3.563, 15.341], [7.596, 1.133, 20.23], [1.893, 6.922, 13.497], [7.028, 5.303, 16.169], [5.891, 4.099, 18.303], [9.19, 7.338, 11.612], [8.616, 10.222, 14.68], [8.518, 5.507, 13.025], [4.033, 8.071, 17.874]]}, "run_times": ["melt and quench of 2 cells with the learned potential PET-MAD, 64 runs (166 atoms): 2,621 to 6,286 s each on 4 vCPUs (AMD EPYC, Intel Xeon).", "r²SCAN relaxation, 128 runs (166 atoms): 142 to 2,035 s each on 16 vCPUs (AMD EPYC, Intel Xeon).", "HSE06 single point, 4 runs (166 atoms): 445 to 639 s each on 16 vCPUs (AMD EPYC)."]}